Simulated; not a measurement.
{"formula": "Cs2SBr6", "space_group": "Fm-3m", "property": "band gap", "method": {"name": "HSE06, without phonons or spin–orbit coupling, but for the values that name the coupling", "program": "dft", "known_error": "In our tests on 150 semiconductors to which it gave 1 to 4 eV, HSE06 missed the measured gap by 0.3 eV on average, and was up to about 1 eV too narrow in ionic ones."}, "notes": ["In our tests on 16 gaps under 4 eV, HSE06 with the coupling was 0.2 eV narrower than measured on average, and it can be 1 eV narrower in an ionic crystal."], "structure": {"cell": {"a": 10.577}, "sites": [["Cs", "8c", 0.25, 0.25, 0.25], ["S", "4a", 0, 0, 0], ["Br", "24e", 0.2375, 0, 0]], "relaxed_in": "r²SCAN+rVV10", "starting_structure": "a calculated one from the Open Quantum Materials Database"}, "values": {"band_gap_eV": 2.17, "gap_type": "indirect", "valence_top_at": "W", "conduction_bottom_at": "L", "least_direct_gap_eV": 2.46, "least_direct_gap_at": "L", "band_gap_with_spin_orbit_eV": 2.08}, "ground_state": {"method": "r²SCAN+rVV10", "program": "dft", "energy_above_hull_meV_per_atom": 0, "band_gap_eV": 1.63, "magnetic_order": "none"}, "notes_on_the_results": {"notes": ["The gap with spin–orbit coupling is HSE06's, less the 0.09 eV that the coupling takes from the gap in r²SCAN on this structure.", "The remaining notes are on the crystal's structure and ground state.", "The crystal's relaxation began in space group I4/m with 9 atoms in the primitive cell, and ended within 0.03 Å of the higher symmetry of space group Fm-3m."]}, "run_times": {"this_property": ["HSE06 single point with band energies, 2 runs (9 atoms, 3×3×3 k-mesh): 8 s (bands at 1 k-point) and 16 s (bands at 5 k-points) on 16 vCPUs (Intel Xeon).", "r²SCAN single point, 2 runs (9 atoms): 8 s (3×3×3 k-mesh) and 12 s (5×5×5 k-mesh) on 4 vCPUs (Intel Xeon).", "r²SCAN single point with band energies, 2 runs (9 atoms, 3×3×3 k-mesh): 14 s (bands at 45 k-points) and 18 s (bands at 36 k-points) on 4 vCPUs (Intel Xeon).", "r²SCAN+SOC single point with band energies (9 atoms, 3×3×3 k-mesh, with a search for the band edges over many further k-points): 8 s on 16 vCPUs (Intel Xeon).", "Together these used 12 vCPU-minutes.", "Of these, the runs added for a study of the band edges with spin–orbit coupling (methods run: r²SCAN, r²SCAN+SOC) used 5.6 vCPU-minutes.", "A calculation may also rest on runs that weren't added for it."]}}